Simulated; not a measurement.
{"film": "amorphous InGaZnO₄ (cooled at 3 K/ps)", "defect": "an oxygen vacancy", "method": "Plane-wave PAW DFT in VASP 6.6.1, with the potentials In_d, Ga_d_GW, Zn, O and H, at 450 eV, in a periodic amorphous cell of about 72 metal atoms, made self-consistent at the one k-point (¼, ¼, ¼). Each run begins with a rough one in PBEsol, which in a charged cell gives a BRMIX warning, as it starts from neutral atoms. Every run is a single point at a structure that r²SCAN relaxed in our DFT code, in a cell that a learned potential had quenched. A defect's structure is a minimum from a search about one site. It needn't be the lowest there, nor its charge the stable one. The cell has one defect for about 100 O, and a uniform background cancels any charge. Its O are matched to the perfect film's by the least movement, which also names any vacant site, and a distance from the defect is from the nearest of that site and its H. r²SCAN and LAK are meta-GGAs, and HSE06 is a screened hybrid. A quadrupole coupling, as NMR sees it, is C_Q = eQV_zz/h, where V_zz is the largest principal value in size of the electric field gradient at the nucleus, with the atoms at rest and no spin. η is that tensor's asymmetry, from 0 to 1, and near 1 the sign of C_Q means little. Q is 2.85783 for ²H, −25.58 for ¹⁷O, 772 for ¹¹⁵In, 107 for ⁷¹Ga and 122 for ⁶⁷Zn, in mb (Pyykkö, Mol. Phys. 116, 1328, 2018), the last good to 8%. The cores are frozen, so their polarisation is left out. The atoms described are any H, any hydroxyl's O, the nearest metal to any H on metal and, where electrons are trapped, the nearby metal or pair of metals whose spheres gain most s electrons in r²SCAN. Beside an H, those must also match the metals that hold the electrons in our DFT code. If that leaves no O or no metal, the most changed one is added, which is that within 4 Å whose 1s level the defect moves most, up or down. In, Ga and Zn count as bonded to O within 2.65, 2.35 and 2.5 Å, and to H within 2.45, 2.2 and 2.25, and H to O within 1.3.", "film's_making": "The film is modelled by 8 cubic, periodic and stoichiometric cells of 168 atoms, with no surface and no hydrogen of their own. A learned potential cooled each from a melt, at 3 K/ps from 1,900 to 700 K, at no pressure. r²SCAN relaxed the cells to zero pressure, though a cube keeps a shear stress of about 1 GPa, and aged them: it put a vacancy (neutral, and +2) or a proton at each O, or a hydride beside each metal atom, relaxed, undid that and relaxed again, and kept any form that was over 0.04 eV lower with no O–O or metal–metal bond. A wider search can still find lower ones. A sputtered or ALD film isn't made so, and its structure may differ.", "known_errors": "Against PySCF's r²SCAN with all electrons in 11 small molecules, the gradients at In, Ga and Zn were on average 10 to 12% too small with the usual potentials, and 2 to 4% with semicore ones, which free the next s and p shells. With either they were about 4% too small at O, and 3% too large at H. In four cells of amorphous InGaZnO₄, semicore potentials raised In's by 10%, Ga's by 9% and Zn's by 4%. No value here is corrected for that. In five defects' cells with the usual potentials, a cutoff of 600 eV or four k-points moved an element's in r²SCAN by under 1% on average. No larger cell was tried, and no second code has repeated a film.", "lab_check": "Against seven measured couplings of Zn, Ga and O in crystalline oxides and hydroxides, r²SCAN's median miss was 20%, which misses our bar of 15%, LAK's 20% and HSE06's 18%. r²SCAN's were 20 to 26% too small at three Ga, 43% at the one Zn, and up to 17% too large at three O. With semicore potentials, which we tried afterwards, its median miss was 18%. We found none at In or H, or in a film.", "series": "Quadrupole couplings: oxygen vacancies in amorphous InGaZnO₄ (cooled at 3 K/ps)", "cell": {"name": "cell 6, site 88", "atoms_with_no_defect": "In24 Ga24 Zn24 O96", "side_Å": 12.9, "film's_density_g/cm³": 5.88}, "charge": "0", "metals_about_the_vacant_site_in_the_perfect_film": "In2Zn2", "atoms_within_4_Å_of_the_defect_or_described_below,_by_their_numbers_in_this_cell,_xyz_in_Å": "the vacant site: 0.00 0.00 0.00; In 4: -0.62 1.65 0.67; In 10: 1.10 0.68 -1.39; Zn 63: -1.60 -1.31 0.67; Zn 65: 1.70 -1.39 0.80; O 163: -0.02 -1.88 1.58; O 76: -1.38 0.24 2.07; O 157: 2.76 0.21 0.01; O 122: -1.68 -1.90 -1.41; O 81: -2.56 1.59 -0.19; O 96: 1.59 -2.47 -0.83; O 145: -0.94 0.69 -2.98; O 159: 1.63 2.94 -0.47; Ga 41: -2.44 1.34 -1.99; Zn 64: -0.24 -0.15 3.58; O 134: -0.19 3.22 1.97; O 164: 2.53 -0.27 -2.80; In 20: -0.17 -3.47 -1.59; Zn 53: 3.22 2.13 0.54; O 155: 2.63 -1.57 2.50; O 151: 1.41 0.92 3.62", "nuclei": [{"nucleus": "¹⁷O of atom 76", "is": "the most changed O within 4 Å", "neighbours_(and_how_many_O_each_metal_has)": "Zn at 1.88 Å (4 O), Zn at 1.93 Å (4 O), Zn at 2.11 Å (4 O), In at 2.13 Å (3 O)", "from_the_defect_Å": 2.5, "in_the_perfect_film": "Zn at 1.85 Å (4 O), Zn at 1.92 Å (5 O), Zn at 2.07 Å (4 O), In at 2.13 Å (5 O)", "moved_from_there_Å": 0.29, "in_the_perfect_film_in_r²SCAN": {"C_Q_MHz": 2.65, "η": 0.9}, "C_Q_MHz": {"r²SCAN": 3.45, "LAK": 3.37, "HSE06": 3.48}, "η": {"r²SCAN": 0.94, "LAK": 0.89, "HSE06": 0.98}}, {"nucleus": "¹¹⁵In of atom 10", "is": "a metal with a share of the trapped electrons", "neighbours": "O at 2.22, 2.22, 2.25, 2.50 and 2.58 Å; nearest metal In at 2.86 Å", "from_the_defect_Å": 1.9, "in_the_perfect_film": "O at 2.07, 2.20, 2.21, 2.24, 2.25 and 2.30 Å; nearest metal Ga at 3.06 Å", "moved_from_there_Å": 0.21, "s_electrons_gained_in_r²SCAN": 0.14, "in_the_perfect_film_in_r²SCAN": {"C_Q_MHz": 237, "η": 0.61}, "C_Q_MHz": {"r²SCAN": -285, "LAK": -297, "HSE06": -305}, "η": {"r²SCAN": 1.0, "LAK": 0.93, "HSE06": 0.98}}, {"nucleus": "¹¹⁵In of atom 4", "is": "a metal with a share of the trapped electrons", "neighbours": "O at 2.07, 2.12 and 2.13 Å; nearest metal In at 2.86 Å", "from_the_defect_Å": 1.89, "in_the_perfect_film": "O at 2.06, 2.09, 2.12, 2.13 and 2.27 Å; nearest metal Zn at 3.04 Å", "moved_from_there_Å": 0.24, "s_electrons_gained_in_r²SCAN": 0.11, "in_the_perfect_film_in_r²SCAN": {"C_Q_MHz": -229, "η": 0.36}, "C_Q_MHz": {"r²SCAN": 232, "LAK": 236, "HSE06": 247}, "η": {"r²SCAN": 0.84, "LAK": 0.85, "HSE06": 0.86}}], "other_atoms_within_4_Å": {"columns": "the atom (and its neighbours), its distance from the defect in Å, C_Q in MHz in the perfect film in r²SCAN, the same here in r²SCAN, LAK and HSE06, and η here in r²SCAN", "rows": ["Zn 63 (4 O) 2.18 -23.9 -25.1 -25.5 -26.0 0.54", "Zn 65 (4 O, was 5 O) 2.33 12.1 31.1 31.7 31.3 0.16", "O 163 (GaZn2, was GaZn3) 2.46 -2.42 5.24 5.02 5.36 0.58", "O 157 (In2Zn2) 2.76 2.35 2.77 2.66 2.79 0.52", "O 122 (In2GaZn, was In2Ga) 2.90 4.01 -2.71 -2.65 -2.78 0.96", "O 81 (In2Ga) 3.02 5.47 5.07 4.66 5.34 0.35", "O 96 (InGaZn) 3.05 4.41 4.68 4.40 4.88 0.07", "O 145 (In2Ga2, was In2Ga) 3.20 -2.93 -3.00 -2.92 3.12 0.94", "O 159 (InGaZn2, was In2GaZn) 3.39 -3.10 -3.39 -3.22 -3.54 0.49", "Ga 41 (4 O) 3.42 -15.3 -15.9 -15.9 -16.6 0.63", "Zn 64 (4 O, was 5 O) 3.60 -14.2 28.7 29.3 29.0 0.31", "O 134 (InZn3) 3.78 -2.58 -3.03 -2.91 -3.19 0.62", "O 164 (In4) 3.78 0.94 1.48 1.37 1.55 0.49", "In 20 (5 O) 3.82 -244 -253 -252 -268 0.48", "Zn 53 (4 O) 3.90 -26.9 14.8 15.2 15.3 0.92", "O 155 (Ga2Zn) 3.95 5.20 4.93 4.57 5.15 0.42", "O 151 (GaZn3) 4.00 -2.87 3.06 2.92 3.15 0.59"]}, "run_times": ["r²SCAN ground state, with core levels and field gradients, in VASP, 2 runs (167 to 168 atoms): 641 to 799 s each on 16 vCPUs (AMD EPYC).", "LAK ground state, with core levels and field gradients, in VASP (167 atoms): 698 s on 16 vCPUs (Intel Xeon).", "HSE06 ground state, with core levels and field gradients, in VASP (167 atoms): 3,661 s on 16 vCPUs (AMD EPYC)."]}